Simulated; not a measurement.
{"formula": "Bi2MnTe4", "space_group": "R-3m", "property": "vacancy", "of": {"defect": "Bi vacancy", "ends_as": "Mn on Bi's site, 4.5 Å from a vacancy of Mn", "charge": 0}, "method": {"name": "r²SCAN+rVV10 supercell, relaxed in a fixed cell", "program": "dft", "known_error": "In 25 pure metals the vacancy's energy was 0.3 eV from the measured one on average and up to 1.1 eV off, and five vacancies other than O's in compounds with a gap were 0.2 to 1.1 eV too low; no alloy or metallic compound was checked, and of magnetic compounds only two oxides, whose O vacancies were 0.3 and 0.9 eV too high."}, "notes": ["It is in an antiferromagnetic supercell of 98 atoms that repeats every 11.4 Å.", "In the compound the chemical potential of Bi is at most its element's, and wherever it is lower, the vacancy costs less by as much.", "This functional tends to spread holes that may really be localised, with a distortion and a deep level, and no starting structure was made to localise a single one.", "Only the neutral defect was calculated, though in a crystal with a gap a charged one may cost less.", "The values leave out spin–orbit coupling.", "The remaining notes are on the crystal's structure and ground state.", "Without spin–orbit coupling, the gap in r²SCAN+rVV10 of a compound of Pb, Bi or Po can be far wider than the real one, as it is in PbTe and Bi₂Te₃.", "With spin–orbit coupling a gap in r²SCAN+rVV10 is usually too narrow, so it needn't be nearer the real one than the gap without.", "r²SCAN+rVV10 can choose the wrong magnetic order, or give one to a crystal that really has none."], "values": {"formation_energy_with_its_atom_put_in_its_element_eV": 1.52, "the_same_with_no_atom_moved_eV": 2.6, "element_as": "rhombohedral Bi (space group R-3m)", "change_of_net_moment_muB": null}, "structure": {"cell": {"a": 4.314, "c": 41.632}, "sites": [["Bi", "6c", 0, 0, 0.4218], ["Mn", "3a", 0, 0, 0], ["Te", "6c", 0, 0, 0.1301], ["Te", "6c", 0, 0, 0.2962]], "relaxed_in": "r²SCAN+rVV10", "starting_structure": "a measured one from the Crystallography Open Database"}, "ground_state": {"method": "r²SCAN+rVV10", "program": "dft", "energy_above_hull_meV_per_atom": 12, "magnetic_order": "antiferromagnetic"}, "notes_on_the_results": {"notes": ["Relaxing moves the nearest atoms: 6 Te by 0.15 to 0.42 Å inwards. One Mn atom moves into the empty site and leaves its own, so the defect is an antisite, 4.5 Å from a vacancy of Mn. The distances that shorten by 0.4 Å or more, to under 3.6 Å, are 2 Mn–Te from 6.92 to 2.80 Å, 1 Mn–Te from 5.42 to 2.79 Å and 1 Mn–Te from 5.22 to 2.89 Å.", "It has a net moment of 2.66 μB. This cell's electrons don't divide between the spins in whole numbers, as a lone defect's would, so its moment is unsure. The crystal's gap in r²SCAN+rVV10 is 0.91 eV, and the vacancy leaves 3.0 holes in the valence band or near it. Electrons or holes crowd the band of so small a cell, and an estimate of that, 0.12 eV, has been taken off the energy. Even so, the vacancy's energy can lie 0.5 eV from a lone one's.", "A learned potential (PET-OMat) gave DFT its first guess, and found no other low minimum by pushing the atoms around this vacancy. Five further starting structures for DFT had a new bond between two of the vacancy's anions, or one anion moved into the empty site. Those gave no clearly lower form. The potential also relaxed nearby atoms of other elements into the empty site. Only its lowest result was a further starting structure for DFT, with one Mn moved in from 4.4 Å away. That led to the lowest form. No run began with a new bond between the anions around the site that the Mn left, which might lower the form with the moved Mn. A form with the site still empty could persist behind a barrier, which wasn't calculated. Such a search can miss a still lower form. Also relaxed: the same site from its first guess, 0.54 eV higher (its largest move is Bi's 0.19 Å); the same site from a starting structure with an anion in the empty site, 0.74 eV higher (its largest move is Te's 2.70 Å and its shortest new contact is Te–Te at 2.86 Å); the same site from a starting structure with an anion in the empty site, 1.00 eV higher (its largest move is Te's 1.41 Å and its shortest new contact is Te–Te at 2.84 Å). Part of that comparison is only on the relaxation's coarser k-points."]}, "run_times": {"this_property": ["The learned potential PET-OMat, relaxations of a supercell with a vacancy (97 atoms, 1 defect position): 48 s on 16 vCPUs (AMD EPYC).", "r²SCAN+rVV10 relaxation in a fixed cell, 6 runs (97 atoms, 4 k-points, spin-polarised): from 2.5 min (6 steps) to 9.5 min (10 steps) on 16 vCPUs (AMD EPYC), summing to 41 min.", "r²SCAN+rVV10 single point, 8 runs (spin-polarised): from 12 s (14 atoms, 112 k-points) to 2.7 min (97 atoms, 16 k-points) on 16 vCPUs (AMD EPYC), summing to 14 min.", "r²SCAN+rVV10 single point (14 atoms, 28 k-points, spin-polarised): 14 s on 4 vCPUs (AMD EPYC).", "r²SCAN+rVV10 relaxation in a fixed cell, 2 runs (4 k-points, spin-polarised): 7.5 min (98 atoms, 5 steps) and 8.0 min (97 atoms, 6 steps) on 16 vCPUs (Intel Xeon).", "r²SCAN+rVV10 single point, 4 runs (97 atoms, spin-polarised): from 3.4 min (4 k-points) to 8.7 min (16 k-points) on 16 vCPUs (Intel Xeon), summing to 24 min.", "Together these used 25 vCPU-hours.", "Its runs, timed or not, include those on the perfect crystal, but not any shared ones behind its element's energy.", "Besides those, the learned potential PET-OMat, relaxations with an atom of another element moved into the empty site: 13 min on 16 vCPUs (Intel Xeon), for 64 vacancies at once."]}}